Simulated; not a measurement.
{"formula": "RbF", "space_group": "Fm-3m", "property": "sound speeds, the Debye temperature, and rough estimates of the thermal conductivity", "method": {"name": "Christoffel's equation for sound, starting from the crystal as relaxed in BLYP", "program": "dft", "run_in": "BLYP", "by_quantity": ["Debye temperature, longitudinal speed of sound, transverse speed of sound: BLYP, from the elastic constants"], "in_general": "The elastic constants, from strained cells in the ground state's own method, give the speeds and the Debye temperature. Cahill's model gives the conductivity of a glass, and Slack's formula a rough one for the crystal, with no scattering calculated and the anharmonicity guessed from Poisson's ratio. In our test on 51 measured crystals, with r²SCAN's elastic constants, Slack's was typically off by a factor of 2.6, either way. The ground state's own program gives the stresses. Our own scripts fit the elastic constants to them, and apply the published formulas."}, "values": {"longitudinal_sound_speed_of_a_polycrystal_in_km/s": 3.39, "shear_sound_speed_of_a_polycrystal_in_km/s": 1.92, "Debye_mean_of_the_sound_speeds_in_km/s": 2.12, "highest_sound_speed_in_any_direction_in_km/s": 3.58, "lowest_sound_speed_in_any_direction_in_km/s": 1.76, "acoustic_impedance_of_a_polycrystal_in_MRayl": 12.0, "Debye_temperature_from_the_elastic_constants_in_K": 218, "least_lattice_thermal_conductivity_at_300_K_by_Cahill's_model_in_W/(m_K)": 0.46, "lattice_thermal_conductivity_at_300_K_by_Slack's_formula_in_W/(m_K)": 4.2}, "structure": {"cell": {"a": 5.805}, "sites": [["Rb", "4a", 0, 0, 0], ["F", "4b", 0.5, 0.5, 0.5]], "relaxed_in": "BLYP", "starting_structure": "a measured one from the Crystallography Open Database"}, "notes_on_the_results": {"notes": ["Sound, from the elastic constants by the DFT code's BLYP: in a polycrystal 3.39 km/s lengthwise and 1.92 in shear, from a bulk modulus of 23.3 GPa, a shear modulus of 13.0 GPa and a density of 3.55 g/cm³. Its acoustic impedance is 12.0 MRayl.", "The three waves' speeds in km/s are 3.58, 1.76 and 1.76 along a. Over all directions they range from 1.76 to 3.58.", "Debye temperature: 218 K, from a mean speed of 2.12 km/s, which is over the single crystal's directions and weights the slowest waves most.", "Cahill's model gives 0.46 W/(m K) at 300 K for the conductivity that its lattice would have as a glass, which is roughly the least that it could have.", "Slack's formula gives 4.2 W/(m K) at 300 K, for 2 atoms in the primitive cell and a Grüneisen parameter of 1.57, which is only guessed from Poisson's ratio, 0.26. No scattering of phonons was calculated."]}, "run_times": {"this_calculation": ["BLYP relaxation in a fixed cell for the elastic constants, 2 runs (2 atoms, 7×7×7 k-mesh, 1 step): 1 s each on 4 vCPUs (Intel Xeon)."]}}